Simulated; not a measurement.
{"formula": "RbAgFe2Cl8", "space_group": "C2/m", "property": "relaxed structure and formation energy", "method": {"name": "r²SCAN+U+rVV10 (U = 2.5 eV on Fe)", "program": "dft", "known_error": "On oxides and halides with a U in our tests, it missed measured formation enthalpies by 0.03 eV per atom and volumes by 2% on average. Its competing phases and elements may have used any of our builds. Put on one zero, their energies agreed within 0.13 meV per atom in nine of ten, but about one magnetic run in fifty ended in another state."}, "notes": ["A learned potential took the relaxation's first steps, and DFT finished it. No distortion of lower symmetry was looked for, except any that an order of spins or orbitals brings, so the crystal may be unstable against one.", "The hull is built from a list of measured and predicted phases of these elements, in the same method. Most of those were relaxed by a learned potential and then loosely by DFT, which in a few left the potential's cell as it was.", "The energies of the metals with a U, and of O₂, F₂ and Cl₂, each have a shift that is fitted to measured formation enthalpies.", "A label such as Cl1 counts that element's sites, in the structure's order.", "The formation energy is relative to bcc Rb, fcc Ag, Fe's fitted energy and Cl₂'s fitted energy.", "Our list of phases has no other structure of this formula, so none was compared.", "Its gap is called direct or indirect in the zone of the magnetic cell, which is twice as large as the crystal's primitive cell and folds its bands.", "In our tests on five chlorides and bromides, the gap in r²SCAN with a U was up to 1.5 eV too narrow.", "r²SCAN+U+rVV10 can choose the wrong magnetic order, or give one to a crystal that really has none."], "values": {"formation_energy_eV_per_atom": -1.184, "energy_above_hull_meV_per_atom": 24, "band_gap_eV": 1.75, "gap_is_direct": true, "least_direct_gap_eV": 1.75, "density_g_per_cm3": 2.88, "volume_Å3_per_atom": 28.29, "magnetic_order": "antiferromagnetic", "kind_of_order_is_decided_in_this_method": true, "net_moment_μB_per_formula_unit": 0.0, "dimensions_of_bonding": 3, "is_polar": false, "nearest_neighbours_Å": {"Fe–Cl": 2.2, "Ag–Cl": 2.63, "Rb–Cl": 3.28}, "neighbours": {"Rb": "10 Cl (4 at 3.28, 2 at 3.46 and 4 at 4.10 Å)", "Ag": "6 Cl (2 at 2.63 and 4 at 2.74 Å) [AgCl₆ octahedron, angles 86 to 94°]", "Fe": "4 Cl (1 at 2.20, 1 at 2.21 and 2 at 2.22 Å) [FeCl₄ tetrahedron, angles 107 to 117°]", "Cl1": "1 Fe at 2.20 Å and 1 Ag at 2.63 Å (Fe–Cl–Ag 122°)", "Cl2": "1 Fe at 2.21 Å and 3 Rb (1 at 3.46 and 2 at 4.10 Å)", "Cl3": "1 Fe at 2.22 Å, 1 Ag at 2.74 Å (Fe–Cl–Ag 123°) and 1 Rb at 3.28 Å"}, "lowest_mixture_of_other_formulas": [{"formula": "FeCl3", "space_group": "R-3", "share_of_atoms": 0.5, "formation_energy_eV_per_atom": -1.054, "structure_is_from": "the Materials Project"}, {"formula": "Rb2AgFeCl6", "space_group": "I4/m", "share_of_atoms": 0.417, "formation_energy_eV_per_atom": -1.513, "structure_is_from": "our own calculations"}, {"formula": "AgCl", "space_group": "Fm-3m", "share_of_atoms": 0.083, "formation_energy_eV_per_atom": -0.617, "structure_is_from": "the Materials Project"}], "energy_above_that_mixture_meV_per_atom": 24}, "structure": {"cell": {"a": 10.159, "b": 7.299, "c": 9.311, "beta": 100.45}, "sites": [["Rb", "2a", 0, 0, 0], ["Ag", "2c", 0, 0, 0.5], ["Fe", "4i", 0.4038, 0, 0.716], ["Cl", "4i", 0.2603, 0, 0.5082], ["Cl", "4i", 0.3184, 0, 0.9175], ["Cl", "8j", 0.0345, 0.255, 0.7189]], "relaxed_in": "r²SCAN+U+rVV10 (U = 2.5 eV on Fe)", "before_relaxation": {"source": "a calculated one from the Alexandria database", "space_group": "C2/m", "cell": {"a": 10.737, "b": 7.438, "c": 9.691, "beta": 97.56}, "sites": [["Rb", "2a", 0, 0, 0], ["Ag", "2c", 0, 0, 0.5], ["Fe", "4i", 0.3879, 0, 0.7165], ["Cl", "4i", 0.2498, 0, 0.5269], ["Cl", "4i", 0.3063, 0, 0.9134], ["Cl", "8j", 0.0094, 0.2573, 0.713]]}}, "notes_on_the_results": {"notes": ["Through its 6 Cl, Ag shares corners with 6 Fe. Through its 4 Cl, Fe shares corners with 3 Ag. That count leaves out Rb.", "Occupations of the d shells' natural orbitals, out of 1 for each spin, with U = 2.5 eV on Fe: Fe, majority 1.00 × 4, 0.99 and minority 0.25, 0.24, 0.23, 0.13 × 2."]}, "run_times": {"relaxation_and_ground_state": ["The learned potential PET-OMat, first guess at the structure, which DFT may not use (12 atoms): 12 s on 4 vCPUs (AMD EPYC).", "r²SCAN+U+rVV10 single point, 7 runs (12 atoms): from 16 s (30 k-points, light settings) to 35 s (30 k-points, spin-polarised) on 4 vCPUs (Intel Xeon), summing to 2.8 min.", "r²SCAN+U+rVV10 single point, 19 runs (spin-polarised): from 9 s (12 atoms, 72 k-points, light settings) to 59 s (24 atoms, 64 k-points) on 16 vCPUs (Intel Xeon), summing to 6.4 min.", "r²SCAN+U+rVV10 relaxation, 2 runs (12 atoms, 30 k-points, spin-polarised): 14 s (7 steps) and 14 s (2 steps) on 16 vCPUs (Intel Xeon).", "r²SCAN+U+rVV10 single point with band energies, 2 runs (24 atoms, 64 k-points, spin-polarised): 2.1 min (bands at 81 k-points) and 2.2 min (bands at 53 k-points) on 16 vCPUs (Intel Xeon).", "Together these used 3.2 vCPU-hours."]}}